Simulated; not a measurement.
{"formula": "Cr3GaN", "space_group": "P-4m2", "property": "altermagnetism and spin splitting", "method": {"name": "r²SCAN", "program": "dft", "known_error": "Its classing of a given order agreed with a second analysis for all 137 antiferromagnets in our tests, so it is as sure as the calculated order and structure."}, "notes": ["The remaining notes are on the crystal's structure and ground state.", "A non-collinear magnetic order, of which none was calculated, may be lower.", "r²SCAN can give a metal moments that are too large, or that the real one lacks, and can choose the wrong order.", "r²SCAN puts the magnetic metals Cr, Fe and Co too low in energy beside many of their compounds, so this crystal's energy above the hull may be too high."], "structure": {"cell": {"a": 3.977, "c": 3.963}, "sites": [["Cr", "1a", 0, 0, 0], ["Cr", "2g", 0, 0.5, 0.445], ["Ga", "1b", 0.5, 0.5, 0], ["N", "1d", 0, 0, 0.5]], "relaxed_in": "r²SCAN", "starting_structure": "a calculated one from the Materials Project"}, "values": {"is_altermagnet": false, "largest_spin_moment_within_a_sphere_μB": 2.43}, "ground_state": {"method": "r²SCAN", "program": "dft", "energy_above_hull_meV_per_atom": 41, "magnetic_order": "antiferromagnetic"}, "notes_on_the_results": {"notes": ["In the calculated order, spins are opposed in all of the Cr1–Cr2 pairs at 2.66 Å and in all of the Cr2–Cr2 pairs at 2.85 Å. An element's sites are numbered as they come in the structure. The real crystal's pattern can be another.", "It isn't an altermagnet, since a translation takes one spin's atoms to the other's, which makes the two spins' bands the same at every k-point. None of the orders that were searched is one.", "The remaining notes are on the crystal's structure and ground state.", "The crystal's relaxation began in space group Pm-3m with 5 atoms in the primitive cell, and didn't keep that symmetry."]}}